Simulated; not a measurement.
{"material": "amorphous SiO₂/largely crystalline HfO₂ with an oxide layer of 50% Ca and 50% Pr", "family": "dipole layers between amorphous silica and largely crystalline hafnia", "design": {"dopant": "Pr", "codopant": "Ca", "share": 50}, "added_cations_1e14_per_cm2": {"Ca": 3.63, "Pr": 3.63}, "method": "Learned potentials made this structure. NEP89 quenched the two films, and PET-MAD relaxed them, and then, with every mass set to 25 u, melted the middle of the stack at 5000 K, held it at 3200 K for 4.5 ps, cooled it to 1400 K in 9 ps and then to 100 K, and relaxed it. r²SCAN in our DFT code at 500 eV (PAW, Γ point, dipole correction) then relaxed it for up to 12 steps, towards 0.12 eV/Å. Atoms tagged 0 stayed where the potentials put them, and those tagged 2 moved as one body. The undoped stacks' and crystalline oxides' values were calculated beforehand in our DFT code, with the same PAW files. A threshold shift is the vacuum step of a blank, which is the same stack with a layer of HfO₂, less this stack's. The learned potential is poor for open 4f shells, so it melted La in place of Pr, and only the DFT relaxation tells the two apart. There Pr is trivalent, with its 4f electrons held in the core, so their levels are left out of the gap.", "check_against_measurements": "This method missed its check: for six elements, differences between mean shifts were 0.32 V off, where 0.25 was allowed and predicting no change gives 0.44. That supports a large change's direction, and not its size. The other quantities are unchecked. No measured shift was compared for Ca. No measured shift was compared for Pr.", "limits": "There is no silicon channel, gate metal or fixed charge, and the layer was put at the interface by hand. The potentials have no explicit long-range electrostatics. PET-MAD's energies favour large dipoles more than r²SCAN's do, so it probably exaggerates differences between layers. The slab's free faces can set its gap. The melt's height is fixed by an assumed volume for each oxide, which the added thickness mostly repeats.", "note": "This is one small glass. Its step scatters from glass to glass by 0.6 to 1.2 V, depending on the layer, so only the mean of many is a prediction. A state's shares are as our DFT code divides it among the atoms, and another division would give other shares.", "caution": "Some of these results are doubtful; see the notes after them.", "zero_of_the_shifts": "The blank only adds HfO₂ to HfO₂, which should shift nothing, yet its vacuum step lies 0.26 ± 0.05 V from that of the stack with no layer, for an unknown cause. So the zero of these shifts is unsure by about that much, and those from the blank were mostly more negative than the measured ones.", "threshold_shift_of_all_cells_V": {"mean": -0.807, "standard_error": 0.086, "cells": 125, "mean_from_the_stack_with_no_layer": -0.549}, "r2SCAN": {"vacuum_step_hafnia_less_silica_eV": -0.44, "slab_gap_eV": 4.434, "highest_filled_state_shares": {"Si": 0.0, "O": 0.96, "Hf": 0.04, "Ca": 0.0, "Pr": 0.0}, "lowest_empty_state_shares": {"Si": 0.04, "O": 0.58, "Hf": 0.24, "Ca": 0.04, "Pr": 0.1}, "threshold_shift_V": -1.176, "largest_force_left_eV_per_angstrom": 0.076, "dopants": {"Ca": {"effective_coordination_number": 5.46, "oxygen_bond_angstrom": 2.421, "share_of_its_oxygens_on_Si": 0.59, "share_of_its_oxygens_on_Hf": 0.45}, "Pr": {"effective_coordination_number": 5.23, "oxygen_bond_angstrom": 2.406, "share_of_its_oxygens_on_Si": 0.52, "share_of_its_oxygens_on_Hf": 0.57}}, "Si_O_Si_bridges": 40, "oxygens_on_one_Si": 16, "O_O_bonds": 0}, "structure_from_the_learned_potentials": {"cell_angstrom": [10.5, 10.5, 29.0], "elements": "Si O Si O O O O O O Si O O O O Si Si O Si O Si O O O O Si O Si Si O O Si O O Si Si Si O O O Si O Si O O O Si Si Si Si O O O O O O O O O O O Si Si O O Si O O Si O O O O Hf O O O O O O O O O O O Hf Hf Hf O Hf O O O O O Hf Hf O O Hf O Hf O O O Hf O O O O Hf Hf O O Hf O O O O Hf Hf O O Hf Hf O O Hf O O Hf O O O Hf Hf O O O Hf O Hf O Hf O Ca O O Pr Ca O O Pr O Ca O O O Pr Ca O O Pr", "tags": "111010101100101011100001100001100000100110101101111001101110001000011100111121222112111212221112212122221211222122212111211211122111122112212222111111111111111111", "positions_angstrom": [[6.354, 9.632, 10.727], [3.644, 9.09, 13.04], [3.267, 8.962, 14.655], [9.895, 1.526, 6.234], [9.905, 0.608, 13.911], [2.95, 8.216, 5.512], [4.39, 9.681, 15.604], [3.954, 6.67, 8.936], [1.358, 1.943, 15.105], [8.992, 0.257, 15.344], [7.539, 0.433, 5.465], [5.524, 9.154, 5.437], [10.23, 1.291, 10.378], [8.316, 4.594, 7.877], [7.788, 4.932, 12.034], [4.426, 3.384, 8.76], [0.01, 5.955, 11.661], [7.265, 4.176, 9.11], [2.0, 2.445, 10.5], [0.412, 2.685, 6.777], [1.203, 8.597, 7.423], [1.874, 0.763, 8.401], [1.94, 2.366, 6.36], [7.17, 2.705, 9.918], [3.146, 8.18, 11.768], [10.326, 4.081, 6.212], [7.068, 9.426, 5.907], [8.041, 10.284, 8.506], [0.317, 2.795, 8.406], [5.832, 8.371, 9.828], [2.181, 2.455, 12.167], [9.375, 7.399, 7.457], [2.1, 6.208, 7.006], [9.219, 7.242, 5.84], [4.06, 9.236, 6.166], [2.875, 1.327, 7.211], [1.084, 3.559, 12.643], [3.12, 4.274, 8.431], [8.546, 5.795, 5.515], [1.097, 0.689, 14.145], [6.565, 9.222, 12.226], [1.636, 7.568, 6.233], [8.042, 6.253, 12.947], [5.764, 4.244, 8.406], [8.696, 1.755, 15.938], [5.876, 2.055, 10.774], [8.265, 1.59, 6.342], [4.366, 8.21, 9.161], [0.696, 7.004, 10.712], [4.612, 2.94, 10.295], [7.822, 10.086, 10.088], [0.289, 7.352, 5.307], [3.415, 0.221, 6.167], [6.165, 4.796, 12.251], [3.392, 8.858, 10.305], [9.588, 9.929, 8.171], [1.539, 7.903, 11.817], [5.528, 0.505, 10.378], [7.547, 10.075, 15.131], [7.849, 1.303, 7.921], [10.303, 8.498, 8.22], [2.657, 5.803, 8.481], [1.523, 6.024, 9.633], [7.112, 9.356, 7.539], [8.732, 4.411, 6.333], [4.313, 8.902, 7.718], [8.168, 8.371, 5.306], [0.973, 1.651, 9.461], [7.869, 5.116, 10.323], [10.417, 8.052, 9.767], [4.19, 2.051, 7.857], [7.878, 3.098, 5.841], [5.436, 7.736, 19.652], [7.559, 5.417, 19.929], [7.997, 8.189, 16.998], [5.873, 7.412, 15.57], [0.617, 4.205, 23.694], [9.874, 6.577, 17.803], [4.119, 4.205, 23.694], [0.618, 9.454, 23.694], [9.37, 1.796, 21.684], [7.555, 0.682, 20.127], [9.313, 10.341, 18.44], [7.618, 9.453, 23.693], [5.745, 4.514, 19.072], [5.395, 3.505, 13.641], [4.491, 6.045, 16.334], [4.12, 9.453, 23.694], [2.352, 10.068, 19.425], [5.869, 9.771, 21.874], [5.867, 1.798, 21.684], [9.37, 9.77, 21.873], [5.447, 2.259, 15.177], [4.508, 2.951, 19.375], [9.842, 8.671, 17.655], [2.368, 8.303, 23.265], [4.115, 7.013, 23.632], [7.039, 2.877, 18.729], [9.37, 3.054, 23.266], [8.751, 3.633, 12.304], [4.119, 5.638, 22.164], [7.621, 4.204, 23.694], [7.621, 7.012, 23.634], [4.12, 1.764, 23.641], [9.319, 5.02, 18.918], [2.368, 4.523, 21.876], [4.117, 0.347, 20.108], [7.2, 4.089, 14.837], [9.37, 4.518, 21.872], [5.869, 3.053, 23.267], [9.37, 8.303, 23.265], [8.377, 4.443, 17.205], [0.619, 7.012, 23.638], [4.12, 0.391, 22.168], [2.363, 7.049, 21.68], [4.146, 5.756, 20.054], [0.62, 1.763, 23.64], [6.038, 9.289, 18.624], [6.361, 9.272, 16.57], [9.376, 1.414, 19.571], [2.371, 1.801, 21.686], [3.069, 7.415, 15.039], [6.977, 2.892, 16.501], [2.369, 3.055, 23.269], [5.395, 4.283, 17.077], [2.88, 6.013, 17.548], [2.258, 6.709, 19.268], [5.87, 4.521, 21.876], [5.87, 7.046, 21.682], [5.798, 1.242, 19.294], [5.648, 6.525, 18.145], [0.766, 5.52, 19.953], [5.921, 0.963, 17.283], [7.62, 0.388, 22.167], [0.618, 5.64, 22.164], [2.511, 0.934, 18.068], [0.041, 5.362, 14.834], [7.619, 1.762, 23.636], [0.62, 0.391, 22.167], [10.176, 3.152, 19.04], [7.621, 5.638, 22.165], [9.372, 7.046, 21.682], [5.869, 8.304, 23.264], [2.37, 9.775, 21.877], [8.611, 1.254, 11.861], [4.284, 5.011, 14.598], [3.58, 8.323, 19.512], [8.491, 6.117, 15.639], [9.914, 3.271, 14.426], [0.715, 0.612, 20.106], [10.056, 9.7, 15.97], [3.566, 1.412, 16.133], [1.701, 0.958, 12.656], [2.199, 2.934, 19.707], [6.319, 2.071, 12.309], [3.834, 6.756, 12.012], [3.593, 2.855, 12.827], [1.817, 5.689, 13.597], [10.373, 4.009, 10.682], [1.947, 9.937, 14.782], [1.2, 8.468, 18.72], [5.884, 7.18, 13.131]]}, "structure_after_r2SCAN": {"cell_angstrom": [10.5, 10.5, 29.0], "elements": "Si O Si O O O O O O Si O O O O Si Si O Si O Si O O O O Si O Si Si O O Si O O Si Si Si O O O Si O Si O O O Si Si Si Si O O O O O O O O O O O Si Si O O Si O O Si O O O O Hf O O O O O O O O O O O Hf Hf Hf O Hf O O O O O Hf Hf O O Hf O Hf O O O Hf O O O O Hf Hf O O Hf O O O O Hf Hf O O Hf Hf O O Hf O O Hf O O O Hf Hf O O O Hf O Hf O Hf O Ca O O Pr Ca O O Pr O Ca O O O Pr Ca O O Pr", "tags": "111010101100101011100001100001100000100110101101111001101110001000011100111121222112111212221112212122221211222122212111211211122111122112212222111111111111111111", "positions_angstrom": [[6.322, 9.607, 10.692], [3.58, 8.996, 12.99], [3.067, 8.836, 14.553], [9.895, 1.526, 6.234], [9.712, 0.488, 13.78], [2.95, 8.216, 5.512], [4.147, 9.541, 15.54], [3.954, 6.67, 8.936], [1.156, 1.81, 14.996], [8.778, 0.075, 15.18], [7.539, 0.433, 5.465], [5.524, 9.154, 5.437], [10.174, 1.255, 10.314], [8.316, 4.594, 7.877], [7.71, 4.856, 12.018], [4.426, 3.384, 8.76], [-0.055, 5.918, 11.608], [7.258, 4.165, 9.1], [1.943, 2.425, 10.48], [0.412, 2.685, 6.777], [1.203, 8.597, 7.423], [1.874, 0.763, 8.401], [1.94, 2.366, 6.36], [7.148, 2.685, 9.885], [3.082, 8.128, 11.696], [10.326, 4.081, 6.212], [7.068, 9.426, 5.907], [8.041, 10.284, 8.506], [0.317, 2.795, 8.406], [5.808, 8.337, 9.808], [2.076, 2.356, 12.139], [9.375, 7.399, 7.457], [2.1, 6.208, 7.006], [9.219, 7.242, 5.84], [4.06, 9.236, 6.166], [2.875, 1.327, 7.211], [1.037, 3.509, 12.622], [3.12, 4.274, 8.431], [8.546, 5.795, 5.515], [0.886, 0.572, 14.017], [6.49, 9.186, 12.187], [1.636, 7.568, 6.233], [7.942, 6.165, 12.953], [5.764, 4.244, 8.406], [8.506, 1.557, 15.82], [5.849, 2.012, 10.714], [8.265, 1.59, 6.342], [4.341, 8.208, 9.152], [0.647, 6.974, 10.676], [4.588, 2.924, 10.288], [7.805, 10.053, 10.08], [0.289, 7.352, 5.307], [3.415, 0.221, 6.167], [6.079, 4.726, 12.155], [3.33, 8.863, 10.259], [9.588, 9.929, 8.171], [1.479, 7.858, 11.796], [5.508, 0.47, 10.279], [7.322, 9.939, 14.948], [7.849, 1.303, 7.921], [10.303, 8.498, 8.22], [2.657, 5.803, 8.481], [1.502, 6.03, 9.606], [7.112, 9.356, 7.539], [8.732, 4.411, 6.333], [4.313, 8.902, 7.718], [8.168, 8.371, 5.306], [0.94, 1.628, 9.44], [7.864, 5.085, 10.319], [10.384, 8.052, 9.763], [4.19, 2.051, 7.857], [7.878, 3.098, 5.841], [5.135, 7.524, 19.426], [7.236, 5.16, 19.694], [7.736, 7.989, 16.74], [5.61, 7.259, 15.337], [0.284, 3.91, 23.422], [9.521, 6.372, 17.663], [3.786, 3.911, 23.422], [0.285, 9.16, 23.423], [9.037, 1.501, 21.413], [7.242, 0.413, 19.87], [8.969, 10.117, 18.145], [7.285, 9.159, 23.422], [5.424, 4.288, 18.853], [5.263, 3.401, 13.534], [4.249, 5.868, 16.136], [3.787, 9.159, 23.422], [2.045, 9.827, 19.148], [5.536, 9.476, 21.603], [5.534, 1.503, 21.413], [9.037, 9.476, 21.602], [5.275, 2.092, 15.004], [4.189, 2.707, 19.094], [9.571, 8.455, 17.425], [2.035, 8.009, 22.993], [3.782, 6.719, 23.36], [6.746, 2.653, 18.543], [9.036, 2.76, 22.995], [8.689, 3.573, 12.278], [3.786, 5.344, 21.892], [7.288, 3.91, 23.423], [7.288, 6.718, 23.363], [3.787, 1.469, 23.37], [9.04, 4.776, 18.74], [2.035, 4.228, 21.604], [3.811, 0.076, 19.846], [7.001, 3.933, 14.697], [9.037, 4.224, 21.6], [5.536, 2.759, 22.996], [9.037, 8.008, 22.994], [8.182, 4.166, 17.016], [0.286, 6.718, 23.367], [3.787, 0.097, 21.897], [2.03, 6.755, 21.409], [3.822, 5.498, 19.786], [0.287, 1.469, 23.368], [5.75, 9.067, 18.408], [6.127, 9.132, 16.381], [9.054, 1.17, 19.308], [2.038, 1.507, 21.415], [2.79, 7.306, 14.925], [6.761, 2.672, 16.353], [2.036, 2.761, 22.997], [5.146, 4.086, 16.856], [2.607, 5.765, 17.29], [1.964, 6.459, 19.005], [5.537, 4.227, 21.605], [5.537, 6.752, 21.411], [5.486, 1.009, 19.081], [5.371, 6.322, 17.919], [0.481, 5.25, 19.696], [5.705, 0.754, 17.076], [7.287, 0.094, 21.895], [0.285, 5.346, 21.893], [2.223, 0.709, 17.821], [-0.186, 5.267, 14.789], [7.286, 1.468, 23.365], [0.287, 0.096, 21.896], [9.899, 2.898, 18.83], [7.288, 5.343, 21.893], [9.039, 6.752, 21.411], [5.536, 8.009, 22.993], [2.037, 9.48, 21.606], [8.549, 1.213, 11.796], [4.038, 4.877, 14.393], [3.277, 8.073, 19.266], [8.213, 5.936, 15.519], [9.761, 3.165, 14.461], [0.377, 0.321, 19.83], [9.837, 9.472, 15.736], [3.355, 1.255, 15.919], [1.488, 0.87, 12.541], [1.858, 2.676, 19.436], [6.284, 1.989, 12.244], [3.778, 6.706, 11.852], [3.513, 2.574, 12.79], [1.574, 5.668, 13.534], [10.302, 3.949, 10.668], [1.765, 9.833, 14.635], [0.922, 8.219, 18.444], [5.781, 7.115, 12.982]]}, "notes_on_the_results": {"known_limit": "Where our DFT code holds a lanthanide's 4f shell in the core, it uses pslibrary's PAW files with an added f projector. That projector was set by agreement with VASP, so a repeat in VASP isn't wholly independent. "}, "run_times": ["melt and quench of 2 cells with the learned potential PET-MAD, 64 runs (162 atoms): 2,072 to 5,404 s each on 4 vCPUs (AMD EPYC, Intel Xeon).", "r²SCAN relaxation in our DFT code, 126 runs (162 atoms): 146 to 1,388 s each on 16 vCPUs (AMD EPYC, Intel Xeon).", "HSE06 single point in our DFT code, 4 runs (162 atoms): 453 to 1,267 s each on 16 vCPUs (AMD EPYC, Intel Xeon)."]}